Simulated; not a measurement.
{"formula": "KHgFe2I8", "space_group": "P-1", "property": "Mössbauer parameters", "of": {"nucleus": "57Fe"}, "method": {"name": "r²SCAN+rVV10", "program": "dft", "known_error": ""}, "notes": ["The parameters are for atoms at rest. Velocities are for the γ ray of 14.41 keV. They are calculated without the U, on the structure and in the magnetic order that r²SCAN+U+rVV10 gave. The splitting has the sign of eQVzz, for the excited level's tabulated quadrupole moment Q of +160 mb (Stone, IAEA, INDC(NDS)-0833, 2021).", "The isomer shift is against α-iron, at room temperature, from the density at the nucleus by a straight line that is fitted to the measured shifts of 37 sites. A negative field opposes the moment. The field's orbital and dipolar parts are left out. It isn't given as a value for a metal that is under two thirds Fe or has a platinum metal, since in our tests it was 8 to 20 T too small in FeNi, FePt and FeRh, so a small one can even have the wrong sign.", "Spin–orbit coupling is left out, which can move the gradients at and beside Hg and I. In our tests it moved some heavy elements' by next to nothing, and Bi's in Bi₂Se₃ by over half.", "The gradients are those of the magnetic state, whose order, uneven filling of the orbitals or slight distortion can give a site a gradient or an asymmetry that the structure's symmetry forbids.", "The remaining notes are on the crystal's structure and ground state.", "r²SCAN+U+rVV10 can choose the wrong magnetic order, or give one to a crystal that really has none.", "With a U, an order of the d orbitals can distort a crystal far more than it really does."], "caution": "The crystal's structure or ground state is in some doubt; see the notes after the results.", "structure": {"cell": {"a": 6.991, "b": 7.246, "c": 10.378, "alpha": 89.92, "beta": 84.9, "gamma": 62.86}, "sites": [["K", "1a", 0, 0, 0], ["Hg", "1b", 0, 0, 0.5], ["Fe", "2i", 0.3295, 0.3218, 0.7505], ["I", "2i", 0.0282, 0.6778, 0.3113], ["I", "2i", 0.3201, 0.673, 0.6824], ["I", "2i", 0.3355, 0.3132, 0.9979], ["I", "2i", 0.3443, 0.0298, 0.3391]], "relaxed_in": "r²SCAN+U+rVV10 (U = 2.5 eV on Fe)", "starting_structure": "a calculated one from the Alexandria database"}, "values": {"sites": {"Fe": {"isomer_shift_mm_per_s": 0.49, "quadrupole_splitting_mm_per_s": 1.03, "Vzz_1e21_V_per_m2": 6.09, "asymmetry": 0.31, "Vzz_axis": "at 32° to its shortest bond (to I)", "contact_hyperfine_field_T": null, "spin_moment_in_atomic_sphere_μB": 3.61}}}, "ground_state": {"method": "r²SCAN+U+rVV10", "program": "dft", "energy_above_hull_meV_per_atom": 103, "magnetic_order": "antiferromagnetic", "kind_of_order_is_decided_in_this_method": false}, "notes_on_the_results": {"notes": ["At Fe the calculation gives a contact hyperfine field of −10.4 T.", "By Löwdin's projections, Fe's d orbitals hold 6.32 electrons, and dxy + dx²−y² − (dxz + dyz)/2 − dz² is +0.31, with z along the axis of Vzz. These counts move charge from anions to cations, so they compare only between sites with like neighbours, and to about 0.03 electron. A positive imbalance makes Vzz more positive, but uneven p orbitals, which aren't counted, often outweigh it.", "The remaining notes are on the crystal's structure and ground state.", "The crystal's relaxation began in space group P-3 with 12 atoms in the primitive cell, and didn't keep that symmetry.", "The magnetic order is undecided, since the states that were compared may fill their orbitals differently.", "The electrons with a U may settle in several states, and this is the lowest that a search found in this cell.", "The ground state's Fermi level lies about 0.3 eV below a gap of about 1.0 eV, with 2 holes between them for every 24 atoms.", "The crystal comes out as a metal with its U, which suits insulators: a U favours moments, and an order of charges or orbitals that would open a gap can be missed."]}, "run_times": {"this_property": ["r²SCAN+rVV10 single point, 3 runs (24 atoms, spin-polarised): from 1.7 min (12 k-points) to 15 min (100 k-points) on 16 vCPUs (Intel Xeon), summing to 30 min.", "r²SCAN+rVV10 single point with electric field gradients (24 atoms, 216 k-points, spin-polarised): 9.4 min on 32 vCPUs (Intel Xeon).", "r²SCAN+rVV10 single point with electric field gradients (24 atoms, 100 k-points, spin-polarised): 12 min on 16 vCPUs (Intel Xeon).", "Together these used 16 vCPU-hours."]}}